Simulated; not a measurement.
{"subject": "Diffusion of one Ru adatom on graphene under 1.5% of biaxial tension", "series": ["Adatoms on graphene under 1.5% of biaxial tension, in which the adatom changes", "Ru adatoms on graphene, under strain, in which the biaxial strain changes"], "substrate": "The cell has C₅₀ and one adatom, in 12.46 × 12.46 Å at 60°, and is 15.5 Å high. The sheet is free-standing, with no atom held, and its unstrained r²SCAN+rVV10 lattice constant is 2.455 Å. The clean slab was relaxed in each semilocal method, also from one random shake, which found nothing lower by over 0.02 eV.", "method": {"r²SCAN+rVV10": "Plane-wave PAW in the DFT code, with a cutoff of 450 eV (the middle of a smooth one), 4 × 4 k-points centred on Γ, Gaussian smearing of 0.05 eV extrapolated to zero, and a dipole correction. Spin is collinear, with a free moment. Each site and saddle is converged to 0.03 eV/Å on DFT's own forces, and each saddle's DFT curvature along its path is negative or nearly zero, unless a doubt says otherwise. Forces had an SCF tolerance of 1e-6 eV an atom, which is looser than the default. Each energy had the default, and the program's search for lower electronic states.", "rev-vdW-DF2": "Converged in the same way at its own lattice constant (+0.4%), with a cutoff of 420 eV. Its points began at r²SCAN+rVV10's, and it had no search of its own for other sites or paths.", "PBEsol": "Converged in the same way at its own lattice constant (+0.2%), with a cutoff of 420 eV. Its points began at r²SCAN+rVV10's, and it had no search of its own for other sites or paths.", "search": "The learned potential PET-MAD-S v1.6.0 and then PET-OMat-S v1.0.0, corrected to this case's 12 r²SCAN+rVV10 points, proposed the structures. From 4 unlike places it found 1 site and traced 1 path between sites. Exchange with the surface's atoms isn't covered. Every energy here is DFT's, but which sites a saddle joins, and the stability of each point in other directions, rest on that corrected potential.", "left_out": "The energies have no zero-point or thermal part, and no spin–orbit coupling. The cell is neutral, and the surface has no defects but those named."}, "known_errors": ["Against 87 measured barriers on flat faces, mostly of metals, r²SCAN+rVV10's median error is 26% (0.08 eV), more often too high than too low, which misses our mark of 20%. Between cases that share an adatom or a substrate and differ by over 0.1 eV, it has the right order in 169 of 186 pairs, with a mean error of 47% of the mean difference. The measurements have errors too, and those of different laboratories sometimes differ severalfold. Only 9 of them aren't on metals (Ge(001), Si(001), TiO2(110), graphene), and there the median error is 31% (0.09 eV), or 26% in PBEsol.", "Against 26 measured adsorption energies of metal atoms, nearly all on metals, r²SCAN+rVV10's median error is 26% (0.53 eV; always guessing the measured median gives 15%), and it binds too strongly in 21. That misses our mark of 10%.", "A harder search from other starts, begun on another potential, was made for 10 random cases of this sort. It changed 1 of 8 barriers by over 0.03 eV (+0.03 eV), and 1 more had a value in only one of the searches. Rearranged structures are only met by chance, and it met one over 0.1 eV below the usual search's lowest in none of those cases. In one its lowest site was 0.4 eV (15%) higher.", "In 5 random cases on sheets, a wider cell changed barriers by a mean of 0.01 eV (2% of their mean size) and at most 0.02 eV, and adsorption energies by a mean of 0.03 eV (1% of their mean size) and at most 0.08 eV. In 1 case the larger cell gave no barrier."], "meanings": "An adsorption energy is from the clean slab and the free atom, and is negative where the atom binds. A barrier for hopping is the highest saddle on the lowest route that was found from the adatom's lowest site to a copy of it, less that site's energy. A structure counts as rearranged, and not as a site, if an atom of the slab has left its place, or if the adatom lies over 2 Å below where it would touch the slab from above (by covalent radii).", "energies_eV": {"barrier for hopping, in the easiest direction": {"r²SCAN+rVV10": 0.557, "rev-vdW-DF2": 0.673, "PBEsol": 0.873}, "adsorption energy": {"r²SCAN+rVV10": -1.595, "rev-vdW-DF2": -2.013, "PBEsol": -2.532}}, "agreement_between_methods": ["The barrier for hopping spans 0.316 eV among these 3 methods, or 45% of their mean size.", "The adsorption energy spans 0.937 eV among these 3 methods, or 46% of their mean size.", "They agree on the sign of each energy that more than one of them gives."], "rates_per_second": {"about": "At 25, 100, 250 and 400 °C, for crossing one copy of that saddle from the site that its barrier counts from, by transition-state theory with no tunnelling or recrossing. Every method takes r²SCAN+rVV10's prefactors, which treat the adatom alone, on a held slab, as a quantum harmonic oscillator. The prefactors haven't been checked against measurements, and an error of 0.1 eV in a barrier changes a rate 49-fold at 25 °C and 5.6-fold at 400 °C.", "hopping, in the easiest direction": {"prefactor": "1.2e13, 1.2e13, 1.2e13, 1.2e13 (from vibrations of 2.7, 2.7 and 6.2 THz at the site, and 0.6 and 5.9 THz across the saddle)", "r²SCAN+rVV10": "4.6e3, 3.6e5, 5.1e7, 8.0e8", "rev-vdW-DF2": "5.1e1, 9.7e3, 3.9e6, 1.1e8", "PBEsol": "2.1e-2, 1.9e1, 4.6e4, 3.5e6", "fastest_over_slowest": "2.2e5, 1.9e4, 1.1e3, 2.3e2"}}, "routes_in_r²SCAN+rVV10": {"barrier for hopping, in the easiest direction": "Routes of this height span the whole plane. On the corrected potential one of them has 1 move, of 2.5 Å, and advances by (1.2, 2.2) Å."}, "sites_and_saddles_in_r²SCAN+rVV10": {"lowest site": {"place": "a hexagon's centre", "nearest_neighbours_A": "2 C at 2.24, 4 C at 2.25", "height_over_the_clean_slab's_outermost_atom_A": 1.7, "most_displaced_atom_of_the_slab": "C, by 0.02 Å", "adatom's_Bader_charge_e": 0.48, "adatom's_Hirshfeld_moment_muB": 1.72, "cell's_moment_muB": 2.0, "change_in_the_work_function_eV": -0.56, "atoms_around_the_adatom_A": "Ru 0.00 0.00 0.00; C -1.26 0.73 -1.71; C -1.26 -0.73 -1.71; C 0.00 1.45 -1.71; C 0.00 -1.45 -1.71; C 1.26 0.73 -1.71; C 1.26 -0.73 -1.71; C -2.51 1.45 -1.70; C -2.51 -1.45 -1.70; C 0.00 2.90 -1.70; C 0.00 -2.90 -1.70; C 2.51 1.45 -1.70; C 2.51 -1.45 -1.70; C -3.74 0.72 -1.70; C -3.74 -0.72 -1.70; C -2.50 2.88 -1.70; C -2.50 -2.88 -1.70; C -1.24 3.60 -1.70; C -1.24 -3.60 -1.70; C 1.25 3.60 -1.70; C 1.25 -3.60 -1.70; C 2.50 2.88 -1.70; C 2.50 -2.88 -1.70; C 3.75 0.72 -1.70; C 3.75 -0.72 -1.70"}, "saddle of the hop": {"energy_over_the_lowest_site_eV": 0.557, "place": "the site above C", "nearest_neighbours_A": "1 C at 2.01", "height_over_the_clean_slab's_outermost_atom_A": 2.0, "most_displaced_atom_of_the_slab": "C, by 0.04 Å", "adatom's_Bader_charge_e": 0.37, "adatom's_Hirshfeld_moment_muB": 1.87, "cell's_moment_muB": 2.0, "change_in_the_work_function_eV": -0.62, "adatom's_rough_share_of_the_motion_along_the_path": 0.95, "atoms_around_the_adatom_A": "Ru 0.00 0.00 0.00; C 0.05 -0.03 -2.01; C -1.21 0.70 -1.96; C 0.05 -1.48 -1.97; C 1.31 0.70 -1.97; C -2.46 -0.03 -1.99; C -1.20 2.14 -1.99; C -1.20 -2.19 -1.99; C 1.30 2.14 -1.99; C 1.30 -2.19 -1.99; C 2.55 -0.03 -1.99; C -2.45 -1.47 -2.01; C 0.05 2.86 -2.01; C 2.55 -1.47 -2.01"}}, "clean_surface": {"work_function_eV": {"r²SCAN+rVV10": 4.4, "rev-vdW-DF2": 4.52, "PBEsol": 4.44}}, "free_atom": {"moment_muB": {"r²SCAN+rVV10": 4.0, "rev-vdW-DF2": 4.0, "PBEsol": 4.0}}, "run_times": ["r²SCAN+rVV10 scan of a sheet's lattice constant in the DFT code (2 atoms): 6 s on 8 vCPUs (AMD EPYC).", "r²SCAN+rVV10 relaxation of a clean slab (50 atoms): 68 s on 16 vCPUs (AMD EPYC).", "search for sites and paths on the learned potential PET-MAD-S v1.6.0 (51 atoms): 81 s on 8 vCPUs (AMD EPYC).", "r²SCAN+rVV10 single points that steer the search in the DFT code, 3 runs (51 atoms): 108 to 289 s each on 16 vCPUs (AMD EPYC, AMD EPYC 9755, Intel Xeon 6975P-C).", "search for sites and paths on the learned potential PET-OMat-S v1.0.0, corrected to the DFT points so far, 3 runs (51 atoms): 48 to 107 s each on 8 vCPUs (AMD EPYC, Intel Xeon).", "r²SCAN+rVV10 points that settle a minimum, and its search for lower states, in the DFT code (51 atoms): 187 s on 16 vCPUs (AMD EPYC).", "r²SCAN+rVV10 points that settle a saddle, and its search for lower states, in the DFT code (51 atoms): 323 s on 16 vCPUs (AMD EPYC).", "r²SCAN+rVV10 single point of a clean slab, with the search for lower states, in the DFT code (50 atoms): 101 s on 16 vCPUs (AMD EPYC 9755).", "r²SCAN+rVV10 states of a free atom in the DFT code (1 atoms): 40 s on 8 vCPUs (AMD EPYC).", "r²SCAN+rVV10 single points for the adatom's vibrations in the DFT code, 2 runs (51 atoms): 182 to 240 s each on 16 vCPUs (AMD EPYC).", "rev-vdW-DF2 scan of a sheet's lattice constant in the DFT code (2 atoms): 8 s on 8 vCPUs (AMD EPYC).", "rev-vdW-DF2 relaxation of a clean slab, 2 runs (50 atoms): 16 to 92 s each on 16 vCPUs (AMD EPYC, AMD EPYC 9755).", "rev-vdW-DF2 single point of a clean slab, with the search for lower states, in the DFT code (50 atoms): 80 s on 16 vCPUs (AMD EPYC 9755).", "rev-vdW-DF2 states of a free atom in the DFT code (1 atoms): 24 s on 8 vCPUs (AMD EPYC).", "rev-vdW-DF2 points that settle a minimum, and its search for lower states, in the DFT code (51 atoms): 360 s on 16 vCPUs (Intel Xeon).", "rev-vdW-DF2 points that settle a saddle, and its search for lower states, in the DFT code (51 atoms): 230 s on 16 vCPUs (AMD EPYC).", "PBEsol scan of a sheet's lattice constant in the DFT code (2 atoms): 5 s on 8 vCPUs (AMD EPYC).", "PBEsol relaxation of a clean slab, 2 runs (50 atoms): 7 to 94 s each on 16 vCPUs (AMD EPYC, AMD EPYC 9755).", "PBEsol single point of a clean slab, with the search for lower states, in the DFT code (50 atoms): 57 s on 16 vCPUs (AMD EPYC 9755).", "PBEsol states of a free atom in the DFT code (1 atoms): 14 s on 8 vCPUs (AMD EPYC).", "PBEsol points that settle a minimum, and its search for lower states, in the DFT code (51 atoms): 115 s on 16 vCPUs (AMD EPYC).", "PBEsol points that settle a saddle, and its search for lower states, in the DFT code (51 atoms): 141 s on 16 vCPUs (AMD EPYC)."]}